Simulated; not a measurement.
{"formula": "La2N", "space_group": "R-3m", "property": "optical response and colour of a metal", "method": {"name": "r²SCAN+rVV10", "program": "dft", "known_error": "In our tests on 21 metals, its reflectance near 633 nm missed the measured one by 4 percentage points in the median, but by 19 to 28 in copper, TiN and AuAl₂, and in an earlier test by 38 in VN."}, "notes": ["The spectrum is that of independent particles, without local fields or spin–orbit coupling. The free electrons' damping isn't calculated, but taken as 0.1 eV. The transitions between bands are smeared by 0.1 eV, and their lifetimes, which would smooth peaks and dips, are left out.", "A reflectance is a flat surface's at normal incidence, and the colour is that of its mirror reflection in daylight. They and ε are means over polarisations. The film is free-standing and has that mean ε, and the sunlight is AM1.5G. The sphere is far smaller than the wavelength, and a value for a range is a mean over photon energy. The dip is the lowest clear local minimum from 390 to 750 nm, and its place is only rough.", "The lowest plasmon is taken as the first energy at which ε₁ rises through zero with an ε₂ under 2, or under 5 if that zero is sharp. The strongest peak of energy loss can lie far higher.", "The remaining notes are on the crystal's structure and ground state.", "r²SCAN+rVV10 can give a metal moments that are too large, or that the real one lacks, and can choose the wrong order."], "caution": "The crystal's structure or ground state is in some doubt; see the notes after the results.", "values": {"unscreened_plasma_energy_of_free_electrons_eV": 1.97, "least_unscreened_plasma_energy_over_polarisations_eV": 1.65, "polarisation_of_plasmon_and_onset": "across c", "lowest_plasmon_eV": 6.99, "interband_onset_eV": null, "reflectance_percent": {"450 nm": 26, "550 nm": 42, "633 nm": 57, "650 nm": 57}, "permittivity_at_633_nm": {"ε1": -4.7, "ε2": 9.9}, "dip_in_reflectance": {"wavelength_nm": 400, "reflectance_percent": 18}, "interband_ε2": {"0.5 eV": 40, "0.75 eV": 41, "1 eV": 32, "1.25 eV": 21, "1.5 eV": 15, "2 eV": 8.9, "3 eV": 3.6, "5 eV": 6.3}, "plasmonic_quality_−ε1/ε2_at_633_nm": 0.48, "colour_CIELAB": {"L*": 72, "a*": 6, "b*": 23, "C*": 23}, "sunlight_absorbed_by_an_opaque_piece_percent": 50, "daylight_through_a_10_nm_film_percent": 51, "width_of_hyperbolic_range_eV": 0.0, "absorption_of_a_small_sphere_in_water_um2_per_um3": {"400 to 700 nm": 30, "700 to 1350 nm": 7.3}, "mean_interband_ε2_from_800_to_2500_nm": 30}, "structure": {"cell": {"a": 3.718, "c": 19.615}, "sites": [["La", "6c", 0, 0, 0.2614], ["N", "3a", 0, 0, 0]], "relaxed_in": "r²SCAN+rVV10", "starting_structure": "a calculated one from the Alexandria database"}, "ground_state": {"method": "r²SCAN+rVV10", "program": "dft", "energy_above_hull_meV_per_atom": 27, "magnetic_order": "ferromagnetic"}, "notes_on_the_results": {"notes": ["The free electrons' plasma energy is 1.97 eV (2.1 across c and 1.7 along c). The plasmon is given for light polarised across c, where the crystal conducts best. That polarisation's ε₁ first rises through zero at 0.23 eV, but with an ε₂ of 67 that is too damped to count as a plasmon. The lowest zero that is sharp, or has little loss, is the plasmon at 6.99 eV. By axis, the lowest plasmons are: 6.99 eV (a zero at 0.23 eV is too damped) across c and 7.63 eV (a zero at 0.22 eV is too damped) along c.", "Up to 8 eV, the mean ε₂ of the transitions between bands has local peaks of 44 at 0.6 eV and 9.0 at 4.4 eV. For light polarised across c, the ε₂ of the transitions between bands is already over 1 at 0.3 eV, the lowest energy that is looked at, so no onset is given. A clear window, in which it stays under 1 just above the plasmon, is looked for only where the plasmon lies under 5 eV.", "At 633 nm, depending on the polarisation, it reflects 59% across c and 51% along c, a contrast of 8 points.", "Between 0.5 and 5 eV, a small sphere of it in water absorbs with its most prominent peak at 2.20 eV, where its cross-section for each volume is 38 μm² per μm³ and ε is −2.3 + 4.8i for the polarisation that absorbs most. By 5 eV that cross-section has risen further, to 53. The sphere's plasmon needs ε₁ near −3.5 and a small ε₂.", "From 0.87 eV to 1.83 eV, ε₁ is negative for one polarisation and positive for another, and that is the widest of several such stretches. But to count as hyperbolic it has to be larger in size than ε₂ in both, and no such range is 0.05 eV wide. Within that stretch it comes nearest at 1.56 eV, where ε is −4.9 + 15i across c and 5.1 + 16i along c.", "These are the figures of the magnetic order that is given, and can change much with that order. The plasma energy and colour can be far off if the moments are false. Local fields would change ε most for light polarised perpendicular to its layers. Its magnetic order, with its orbitals, has less symmetry than the structure, and so adds to any difference between polarisations. Domains, or warmth, would average that part out. r²SCAN+rVV10 misplaces the f levels of La, so the transitions from or to them are unreliable.", "The remaining notes are on the crystal's structure and ground state.", "A distortion to a lower symmetry shifts atoms by up to 0.03 Å, which is averaged out in the structure that is given."]}, "run_times": {"this_property": ["r²SCAN+rVV10 single point with independent-particle optics (3 atoms, 2,916 k-points, 61 bands, k·p interpolation between the k-points, spin-polarised): 57 s on 16 vCPUs (AMD EPYC)."]}}